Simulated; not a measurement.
{"formula": "La5Se5S2", "space_group": "C2/m", "property": "optical response and colour of a metal", "method": {"name": "r²SCAN+rVV10", "program": "dft", "known_error": "In our tests on 21 metals, its reflectance near 633 nm missed the measured one by 4 percentage points in the median, but by 19 to 28 in copper, TiN and AuAl₂, and in an earlier test by 38 in VN."}, "notes": ["The spectrum is that of independent particles, without local fields or spin–orbit coupling. The free electrons' damping isn't calculated, but taken as 0.1 eV. The transitions between bands are smeared by 0.1 eV, and their lifetimes, which would smooth peaks and dips, are left out.", "A reflectance is a flat surface's at normal incidence, and the colour is that of its mirror reflection in daylight. They and ε are means over polarisations. The film is free-standing and has that mean ε, and the sunlight is AM1.5G. The sphere is far smaller than the wavelength, and a value for a range is a mean over photon energy.", "r²SCAN+rVV10 misplaces the f levels of La, so the transitions from or to them are unreliable.", "The lowest plasmon is taken as the first energy at which ε₁ rises through zero with an ε₂ under 2, or under 5 if that zero is sharp. The strongest peak of energy loss can lie far higher."], "values": {"unscreened_plasma_energy_of_free_electrons_eV": 1.78, "least_unscreened_plasma_energy_over_polarisations_eV": 0.94, "polarisation_of_plasmon_and_onset": "in the direction in which the crystal conducts best", "lowest_plasmon_eV": 0.94, "interband_onset_eV": null, "width_of_clear_window_above_plasmon_eV": 0.01, "reflectance_percent": {"450 nm": 24, "550 nm": 21, "633 nm": 20, "650 nm": 19}, "permittivity_at_633_nm": {"ε1": 6.6, "ε2": 0.71}, "interband_ε2": {"0.5 eV": 4.8, "0.75 eV": 4.0, "1 eV": 3.4, "1.25 eV": 1.3, "1.5 eV": 0.58, "2 eV": 0.71, "3 eV": 1.7, "5 eV": 8.6}, "colour_CIELAB": {"L*": 53, "a*": 0, "b*": -5, "C*": 5}, "sunlight_absorbed_by_an_opaque_piece_percent": 78, "daylight_through_a_10_nm_film_percent": 81, "width_of_hyperbolic_range_eV": 0.28, "absorption_of_a_small_sphere_in_water_um2_per_um3": {"400 to 700 nm": 2.1, "700 to 1350 nm": 3.9}, "mean_interband_ε2_from_800_to_2500_nm": 2.8}, "structure": {"cell": {"a": 14.042, "b": 4.177, "c": 12.331, "beta": 106.31}, "sites": [["La", "2a", 0, 0, 0], ["La", "4i", 0.1103, 0, 0.4141], ["La", "4i", 0.3104, 0, 0.194], ["Se", "2d", 0, 0.5, 0.5], ["Se", "4i", 0.2584, 0, 0.6492], ["Se", "4i", 0.3389, 0, 0.9482], ["S", "4i", 0.044, 0, 0.7887]], "relaxed_in": "r²SCAN+rVV10", "starting_structure": "a calculated one from the Alexandria database"}, "ground_state": {"method": "r²SCAN+rVV10", "program": "dft", "energy_above_hull_meV_per_atom": 29, "magnetic_order": "none"}, "notes_on_the_results": {"notes": ["The free electrons' plasma energy is 1.78 eV (2.6 along b, 1.4 at 16° from a and 0.9 at 33° from c). The plasmon is given for light polarised in the direction in which the crystal conducts best. With the transitions between bands, the lowest plasmon lies at 0.94 eV, where that polarisation's ε₁ rises through zero and ε₂, with the free electrons' part, is 1.8.", "Up to 8 eV, the mean ε₂ of the transitions between bands has a local peak of 9.4 at 4.6 eV. For light polarised in the direction in which the crystal conducts best, the ε₂ of the transitions between bands is already over 1 at 0.3 eV, the lowest energy that is looked at, so no onset is given. But it falls under 1 higher up. Counting only energies below 5 eV, it stays there longest from 1.03 eV, and that stretch ends at 1.89 eV. It stays under 1 from the plasmon up to 0.95 eV, which is a clear window of 0.01 eV, less than the transitions are smeared by.", "Between 0.5 and 5 eV, a small sphere of it in water absorbs with its most prominent peak at 0.77 eV, where its cross-section for each volume is 17 μm² per μm³ and ε is −3.4 + 2.0i for the polarisation that absorbs most. By 5 eV that cross-section has risen further, to 34. The sphere's plasmon needs ε₁ near −3.5 and a small ε₂.", "From 0.34 eV to 0.62 eV the crystal is hyperbolic: ε₁ is negative for one polarisation and positive for another, and in both larger in size than ε₂. The loss matters least at 0.53 eV, where ε is −16 + 4.9i along b and 8.4 + 6.2i nearly perpendicular to the bc plane. Its lower end is set by the positive ε₁, and just beyond it ε is 4.1 + 4.5i at 48° from c. Its upper end is set by the positive ε₁, and just beyond it ε is 8.9 + 9.2i nearly perpendicular to the bc plane."]}, "run_times": {"this_property": ["r²SCAN+rVV10 single point with independent-particle optics (12 atoms, 192 k-points, 96-point k-mesh for the optics, 229 bands, k·p interpolation between the k-points): 82 s on 16 vCPUs (AMD EPYC)."]}}